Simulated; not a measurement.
{"formula": "Sc2P3N7", "space_group": "P-42_1m", "property": "Seebeck coefficient against doping and temperature", "of": {"carriers": "electrons"}, "method": {"name": "Boltzmann equation at a constant relaxation time, on HSE06's bands with spin–orbit coupling, as our own script fitted them to its levels and r²SCAN's", "program": "The DFT code and BoltzTraP2 26.3.1", "known_error": "In our only tests with gaps over 1 eV in r²SCAN, on three oxides and TiCoSb, whose gaps reach 2.2 eV, it fell short of all 14 measured coefficients, typically by a third."}, "notes": ["BoltzTraP2 interpolated the bands from 121 k-points that symmetry leaves distinct, and misses further points near the edges by about 3 meV.", "Each mass is that of one parabolic band with as many electrons and the same conductivity or Seebeck coefficient.", "The values without an axis are for grains of all orientations side by side.", "While one sign of carrier conducts, the coefficient depends on how the relaxation time changes with energy, and not on its length. The second set of values has scattering in proportion to the density of states, which in doped crystals missed measurements by more, nearly always falling short, and sometimes had the wrong sign.", "The highest power factor is sought among the dopings of 10¹⁷ to 10²¹ per cm³ that give the coefficient the carriers' own sign, and leave the Fermi level within 0.5 eV of the gap.", "Doping only moves the Fermi level in the static crystal's bands, which is crude at 10²¹ per cm³. Phonon drag and polarons are left out, and whether the crystal can be so doped or so heated isn't calculated.", "The remaining notes are on the crystal's structure and ground state.", "The gap in r²SCAN is typically 20 to 30% too narrow, by our tests."], "structure": {"cell": {"a": 7.218, "c": 4.793}, "sites": [["Sc", "4e", 0.1567, 0.6567, 0.4794], ["P", "2a", 0, 0, 0], ["P", "4e", 0.3562, 0.8562, 0.0384], ["N", "2c", 0, 0.5, 0.8105], ["N", "4e", 0.359, 0.859, 0.7095], ["N", "8f", 0.0901, 0.1597, 0.801]], "relaxed_in": "r²SCAN", "starting_structure": "a guess, made by putting other elements into another crystal's structure, and relaxing or resizing it with learned potentials"}, "values": {"net_doping_per_cm3": [1e+18, 1e+19, 1e+20, 1e+21], "seebeck_coefficient_microvolt_per_K": {"300 K": [-492, -296, -123, -29], "600 K": [-584, -386, -198, -58], "900 K": [-640, -442, -249, -87]}, "seebeck_coefficient_with_scattering_by_density_of_states_microvolt_per_K": {"300 K": [-439, -246, -82, 5], "600 K": [-527, -330, -143, 0], "900 K": [-579, -381, -188, -21]}, "seebeck_coefficient_by_axis_microvolt_per_K": {"a": {"300 K": [-491, -296, -122, -27], "600 K": [-582, -385, -196, -56], "900 K": [-638, -440, -247, -85]}, "c": {"300 K": [-495, -299, -126, -32], "600 K": [-589, -392, -203, -64], "900 K": [-647, -449, -256, -96]}}, "conductivity_over_relaxation_time_1e18_per_ohm_m_s": {"300 K": [0.029, 0.28, 2.7, 18], "600 K": [0.025, 0.25, 2.4, 16], "900 K": [0.021, 0.21, 2.0, 13]}, "conductivity_over_relaxation_time_by_axis_1e18_per_ohm_m_s": {"a": {"300 K": [0.035, 0.35, 3.3, 22], "600 K": [0.031, 0.31, 2.9, 19], "900 K": [0.025, 0.25, 2.4, 16]}, "c": {"300 K": [0.016, 0.16, 1.5, 12], "600 K": [0.015, 0.15, 1.4, 10], "900 K": [0.013, 0.12, 1.2, 8.5]}}, "fermi_level_above_the_conduction_band_bottom_eV": {"300 K": [-0.08, -0.02, 0.07, 0.29], "600 K": [-0.23, -0.1, 0.03, 0.27], "900 K": [-0.4, -0.22, -0.03, 0.23]}, "conductivity_mass_in_electron_masses": {"300 K": [0.99, 0.99, 1.0, 1.5], "600 K": [1.1, 1.1, 1.2, 1.7], "900 K": [1.3, 1.3, 1.4, 2.1]}, "seebeck_mass_in_electron_masses": {"300 K": [0.99, 0.99, 1.0, 0.95], "600 K": [1.0, 1.0, 1.0, 0.98], "900 K": [1.0, 1.0, 1.0, 1.0]}, "highest_power_factor_over_relaxation_time_1e10_W_per_m_K2_s": {"300 K": 4.1, "600 K": 10, "900 K": 15}, "doping_at_that_power_factor_per_cm3": {"300 K": 8e+19, "600 K": 2e+20, "900 K": 3e+20}, "seebeck_coefficient_at_that_power_factor_microvolt_per_K": {"300 K": -138, "600 K": -150, "900 K": -166}, "gap_of_these_bands_eV": 4.18}, "ground_state": {"method": "r²SCAN", "program": "dft", "energy_above_hull_meV_per_atom": 0, "magnetic_order": "none"}, "notes_on_the_results": {"notes": ["The bands are r²SCAN's, corrected by a fit to HSE06's own levels at 37 k-points. Near the edges the fit misses a point that is left out of it by about 3 meV, on average.", "The bands have a gap of 4.18 eV, against a gap of 3.21 eV in r²SCAN with spin–orbit coupling.", "Within 0.3 eV of their bottom, the conduction bands have minima at Γ (one valley)."]}, "run_times": {"this_property": ["r²SCAN+SOC single point with band energies, 7 runs (24 atoms, 48 k-points): from 8 s (bands at 8 k-points) to 50 s (bands at 26 k-points) on 16 vCPUs, summing to 2.9 min.", "Gaussian-process model of a hybrid's correction to the bands, 3 runs: 1 to 2 s each on 4 vCPUs (AMD EPYC), summing to 5 s.", "HSE06+SOC single point with band energies, 2 runs (24 atoms, 16 k-points, light settings): 4.2 min (bands at 12 k-points) and 5.2 min (bands at 18 k-points) on 16 vCPUs (Intel Xeon).", "BoltzTraP2, band interpolation and Boltzmann transport (24 atoms, 28 bands, 121 irreducible k-points): 6 s on 4 vCPUs (AMD EPYC).", "BoltzTraP2, band interpolation and search for valleys (24 atoms, 28 bands, 121 irreducible k-points): 2 s on 4 vCPUs (AMD EPYC).", "Together these used 3.3 vCPU-hours."]}}